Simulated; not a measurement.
{"formula": "BiCr2WO8", "space_group": "Cmmm", "property": "band gap", "method": {"name": "HSE06, without phonons or spin–orbit coupling", "program": "dft", "known_error": "In our tests HSE06 left no gap in two magnets that are measured to have one of about 1 eV or more."}, "notes": ["The calculation keeps the crystal's symmetry, so it could miss a gap that needs orbitals or charges to order, or atoms to pair.", "The remaining notes are on the crystal's structure and ground state.", "r²SCAN+U can choose the wrong magnetic order, or give one to a crystal that really has none."], "caution": "The crystal's structure or ground state is in some doubt; see the notes after the results.", "values": {"band_gap_eV": 0.0, "sizes_of_the_largest_moments_within_atomic_spheres_μB": {"Cr": 2.45}}, "structure": {"cell": {"a": 6.545, "b": 6.583, "c": 6.367}, "sites": [["Bi", "2a", 0, 0, 0], ["Cr", "4l", 0, 0.5, 0.2575], ["W", "2d", 0, 0, 0.5], ["O", "4g", 0.3256, 0, 0], ["O", "4h", 0.2971, 0, 0.5], ["O", "8n", 0, 0.2005, 0.282]], "relaxed_in": "r²SCAN+U (U = 1 eV on Cr and 3 eV on W)", "starting_structure": "a calculated one from the Alexandria database"}, "ground_state": {"method": "r²SCAN+U", "program": "dft", "energy_above_hull_meV_per_atom": 122, "band_gap_eV": 0.0, "band_gap_with_spin_orbit_eV": 0.0, "magnetic_order": "ferrimagnetic", "kind_of_order_is_decided_in_this_method": false}, "notes_on_the_results": {"notes": ["Neither spin has a gap at the Fermi level in HSE06.", "The remaining notes are on the crystal's structure and ground state.", "The magnetic order is undecided, since the lowest states are too close to rank with confidence.", "In its magnetic order, a distortion shifts atoms by up to 0.05 Å, which is averaged out in the structure that is given.", "The crystal comes out as a metal with its U, which suits insulators: a U favours moments, and an order of charges or orbitals that would open a gap can be missed."]}, "run_times": {"this_property": ["HSE06 single point with band energies (24 atoms, 64 k-points, bands at 5 k-points, spin-polarised): 1.9 min on 16 vCPUs (AMD EPYC).", "HSE06 single point with band energies (24 atoms, 64 k-points, bands at 5 k-points, spin-polarised): 71 s on 32 vCPUs (AMD EPYC).", "PBEsol+U single point, 6 runs (24 atoms, 16 k-points, spin-polarised): 11 to 17 s each on 4 vCPUs (AMD EPYC), summing to 88 s.", "PBEsol+U search for the lowest filling of the orbitals (24 atoms, 16 k-points, spin-polarised, light settings): 26 s on 4 vCPUs (AMD EPYC).", "Together these used 77 vCPU-minutes."]}}